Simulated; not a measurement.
{"formula": "Cs2WBr2F4", "space_group": "I4/mmm", "property": "magnetic ordering temperature, exchange couplings and magnons", "method": {"name": "r²SCAN+U+rVV10 (U = 3 eV on W) fit to collinear orders' energies, with a classical Monte Carlo", "program": "The DFT code and UppASD 6.0.2", "known_error": "On oxides and fluorides with a U it was mostly too low, and came within a quarter of the measured ordering temperature for 7 of 9 in our first test but only 1 of 11 in a second, where it gave 0.1 to 2 times the measured one, and it was far too high for a ferromagnetic iodide."}, "notes": ["These values belong to the calculated collinear order, which may well not be the real one, and another order would have others.", "The couplings are from the energies of collinear orders, with the relaxed crystal held. 12 runs were made, in cells of up to 36 atoms. The k-meshes have 16 to 36 points.", "The model leaves out anisotropy, which can hold a collinear order against a small gain.", "The Curie–Weiss temperature is much rougher than an ordering temperature, and can have the wrong sign where couplings compete.", "A coupling's neighbours are the number of such pairs that an atom of its first site has, on average.", "With the same couplings, quantum spins S would have mean-field and Curie–Weiss temperatures (S + 1)/S times as large as these classical ones.", "With a U the couplings and magnons may still be too strong. Classical spins order too low, which can hide that in the temperature.", "The values leave out spin–orbit coupling.", "The remaining notes are on the crystal's structure and ground state.", "The magnetic orders were compared without spin–orbit coupling, which is strong on W, and can change which is lowest.", "r²SCAN+U+rVV10 can choose the wrong magnetic order, or give one to a crystal that really has none."], "caution": "Some of these results are doubtful; see the notes after them.", "values": {"neel_temperature_K": null, "mean_field_temperature_K": null, "curie_weiss_temperature_K": -5.7, "model_keeps_the_order": false, "magnon_bandwidth_meV": null, "mean_spins_with_what_they_induce_μB": {"W": 2.0}, "chief_couplings": [{"pair": "W–W", "distance_Å": 6.68, "neighbours": 8, "spins": "opposed", "J_meV": -0.13}, {"pair": "W–W", "distance_Å": 7.14, "neighbours": 4, "spins": "parallel", "J_meV": 0.01}, {"pair": "W–W", "distance_Å": 8.74, "neighbours": 2, "spins": "parallel", "J_meV": -0.24}]}, "structure": {"cell": {"a": 7.135, "c": 8.743}, "sites": [["Cs", "4d", 0, 0.5, 0.25], ["W", "2a", 0, 0, 0], ["Br", "4e", 0, 0, 0.2956], ["F", "8h", 0.1935, 0.1935, 0]], "relaxed_in": "r²SCAN+U+rVV10 (U = 3 eV on W)", "starting_structure": "a calculated one from the Alexandria database"}, "ground_state": {"method": "r²SCAN+U+rVV10", "program": "dft", "energy_above_hull_meV_per_atom": 0, "magnetic_order": "antiferromagnetic"}, "notes_on_the_results": {"notes": ["They are fitted to E = −Σ J e·e over pairs of unit vectors, so a positive J favours parallel spins. There are 3 couplings, out to 8.7 Å, which take in those of longer bonds. The fit misses the energies by 0.00 meV per spin, where those energies span 1.0 meV per spin.", "All of one atom's couplings add up to: W +0.58 meV. In such a sum each counts as positive where it favours this order. In the model, parallel spins lie 1.0 meV per spin above this order, with the structure held.", "Cooled in UppASD, the model ends in a spiral or canted state, 0.10 meV per spin below this order. That gain is 25.0% of the cooled state's energy. In that state the W–W pairs at 6.68 Å that are opposed in this order have a mean cosine of −0.56, and the W–W pairs at 8.74 Å that are parallel in this order have a mean cosine of −0.38.", "In a classical Monte Carlo (UppASD) the cooled state orders at 1.7 K, against 3.0 K in mean field. Since that state isn't the collinear order that was calculated, neither of its temperatures is given as a value.", "The remaining notes are on the crystal's structure and ground state.", "The gap in r²SCAN+U+rVV10 may be too narrow, but a U on Mo or W can also open a gap in a crystal that is really a metal."]}, "run_times": {"this_property": ["r²SCAN+U+rVV10 single point, 4 runs (18 atoms, spin-polarised): from 30 s (36 k-points) to 44 s (32 k-points) on 4 vCPUs (Intel Xeon), summing to 2.4 min.", "r²SCAN+U+rVV10 single point, 8 runs (spin-polarised): from 10 s (18 atoms, 24 k-points) to 35 s (36 atoms, 16 k-points) on 16 vCPUs (Intel Xeon), summing to 3.1 min.", "UppASD, classical Heisenberg Monte Carlo temperature scan with the model's ground state (2 spins and 14 couplings per cell, supercells of some thousands of spins): 25 s on 16 vCPUs (AMD EPYC).", "Together these used 66 vCPU-minutes."]}}